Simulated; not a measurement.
{"material": "amorphous Al₅₈Sr₄₂ oxynitride with 42% N", "family": "amorphous high-κ oxides", "design": {"base": "Al", "second": "Sr", "second_percent": 42, "third": null, "third_percent": 0, "fourth": null, "fourth_percent": 0, "nitrogen": 42}, "nominal_atomic_percent": {"Al": 28.07, "N": 21.67, "O": 29.93, "Sr": 20.33}, "method": "One cell of this glass, which learned potentials quenched from the melt and DFT then relaxed. One cell's values scatter about the glass's. Springs kept the hot anions from pairing. So fast a quench leaves more disorder than a real glass has, and the composition may really crystallise or unmix. VASP then calculated the cells in r²SCAN+rVV10 at one k-point, without spin. A cell counts as relaxed if no force is over 0.15 eV/Å. A learned potential proposes how the ions follow a strain or a field, and directions in which it slides are pinned. That can leave one cell's modulus a fifth too high. The moduli are Voigt's averages, an upper bound. Neighbours are counted within 1.32 times the cation's usual distance to its three nearest anions, and their means are over the cations. The mean bond length averages each kind of bond's median. The formation energy is from the elements' crystals and molecules, whose runs had their own cutoff and k-meshes, with no correction. The electrons' responses are plain r²SCAN's. The spectrum is of independent electrons on a finer mesh, with the empty bands raised by HSE06's shift. Tauc's line is fitted where α is 30,000 to 200,000 per cm, and no gap is given where it ends well below the cells' lowest transitions. The index is at 633 nm, from ε∞ in a finite field, with that spectrum's dispersion.", "check_against_measurements": {"summary": "Against measurements on dense films and bulk glasses of oxides and oxynitrides, this method's mean error, and its root-mean-square error in a change, were: density 1% low and 5% (45 cases); Young's modulus 18% low and 21% (29 cases); index 1% high and 3% (34 cases); dielectric constant κ 3% low and 37% (76 cases); Tauc gap 13% low and 23% (31 cases, and 1 with no value). Over amorphous materials of all sorts, they were 1% high and 2% for 50 bond lengths, and 1% high and 13% for 53 coordination numbers. No formation energy or thermal conductivity was compared.", "properties": {"density": {"bar": "met", "least_change_taken_as_resolved": "12%"}, "Young's modulus": {"bar": "missed, with an error in a change of 21% (23% among films), against a bar of 11% and 64% for predicting no change", "least_change_taken_as_resolved": "26%"}, "refractive index": {"bar": "missed, with an error in a change of 4.1% among films, against a bar of 3.5% and 19% for predicting no change", "least_change_taken_as_resolved": "7%"}, "dielectric constant κ": {"bar": "missed, with an error in a change of 37% (45% among films), against a bar of 15% and 90% for predicting no change", "least_change_taken_as_resolved": "57%"}, "Tauc gap": {"bar": "missed, with an error in a change of 23%, against a bar of 9% and 39% for predicting no change", "least_change_taken_as_resolved": "26%"}, "mean bond length": {"bar": "missed, with an error in a change of 2.7% among films, against a bar of 2% and 22% for predicting no change", "least_change_taken_as_resolved": "4%"}, "mean coordination number": {"bar": "missed, with an error in a change of 13% (15% among films), against a bar of 10% and 69% for predicting no change", "least_change_taken_as_resolved": "17%"}}}, "atoms_in_the_cell": {"Al": 28, "N": 22, "O": 30, "Sr": 21}, "density_g_per_cm3": 3.798, "youngs_modulus_gpa": 91.225, "mean_coordination": 4.816, "mean_bond_length_angstrom": 2.254, "formation_energy_ev_per_atom": -2.304, "bulk_modulus_gpa": 65.413, "shear_modulus_gpa": 35.984, "failures": [], "structure_from_the_learned_potential": {"cubic_cell_side_angstrom": 11.417, "positions_angstrom": {"Al": [[4.754, 11.02, 4.159], [7.451, 5.611, 10.314], [0.243, 4.903, 9.717], [9.949, 6.944, 0.357], [5.042, 6.312, 0.882], [8.751, 3.779, 8.244], [9.045, 7.415, 3.783], [3.254, 1.59, 4.657], [11.213, 7.761, 8.593], [7.123, 3.201, 1.3], [4.427, 3.694, 2.361], [10.531, 9.088, 1.773], [2.751, 4.894, 11.34], [7.022, 9.765, 5.262], [5.924, 0.713, 1.108], [9.134, 0.264, 0.401], [7.032, 4.732, 3.484], [4.747, 0.656, 9.642], [4.143, 7.991, 5.958], [9.107, 10.619, 3.968], [5.983, 9.161, 7.933], [10.212, 1.79, 9.32], [1.829, 3.715, 2.815], [10.944, 4.544, 7.287], [8.545, 8.625, 9.887], [6.688, 10.523, 10.1], [7.336, 2.307, 10.236], [4.521, 4.472, 5.242]], "N": [[10.526, 1.272, 11.061], [4.497, 8.159, 7.766], [3.369, 3.441, 3.925], [2.0, 4.281, 9.877], [9.673, 7.404, 2.081], [7.942, 11.417, 5.274], [10.638, 3.587, 8.891], [8.413, 10.317, 10.697], [5.226, 11.075, 11.19], [8.22, 3.589, 2.701], [5.08, 9.373, 4.967], [8.386, 2.016, 8.769], [8.115, 8.97, 3.994], [7.565, 5.097, 8.6], [0.122, 6.045, 8.156], [9.653, 8.541, 8.48], [7.56, 1.44, 0.514], [3.259, 6.525, 0.323], [5.792, 10.979, 8.474], [4.836, 1.002, 5.327], [9.57, 10.713, 2.029], [5.627, 5.09, 2.194]], "O": [[10.294, 6.96, 4.989], [7.597, 3.966, 11.157], [4.371, 6.31, 5.148], [1.28, 8.616, 8.846], [8.468, 7.021, 10.82], [0.585, 2.587, 2.422], [0.551, 3.896, 6.049], [10.897, 8.448, 0.07], [5.782, 6.04, 10.701], [1.961, 1.226, 5.802], [3.135, 0.14, 3.45], [10.975, 5.568, 11.278], [3.809, 4.267, 6.839], [5.798, 11.16, 2.615], [2.932, 3.745, 1.286], [10.696, 10.92, 4.721], [7.286, 8.952, 6.806], [3.108, 0.907, 9.104], [0.669, 9.075, 2.669], [2.379, 8.049, 5.884], [5.359, 8.014, 1.331], [5.459, 2.385, 1.719], [5.629, 2.254, 9.641], [10.992, 0.657, 8.18], [6.148, 3.955, 4.842], [9.34, 4.215, 6.569], [1.048, 5.233, 3.128], [1.799, 11.009, 0.505], [7.848, 6.122, 4.174], [6.735, 8.73, 9.557]], "Sr": [[8.447, 6.758, 6.853], [1.177, 7.017, 1.595], [3.277, 10.784, 7.07], [10.145, 3.346, 0.952], [0.264, 10.4, 10.16], [11.021, 1.51, 5.937], [0.328, 8.863, 5.09], [6.435, 1.51, 7.058], [2.555, 6.722, 8.3], [1.86, 5.743, 5.264], [5.839, 7.412, 3.601], [5.17, 4.571, 8.794], [8.958, 10.757, 7.612], [0.646, 0.176, 2.666], [10.156, 4.641, 4.189], [2.153, 2.739, 7.739], [6.907, 1.707, 3.935], [4.442, 8.37, 10.351], [1.8, 1.778, 11.199], [3.488, 9.993, 1.628], [7.439, 9.255, 1.526]]}}, "structure_relaxed_by_dft": {"cubic_cell_side_angstrom": 11.394, "positions_angstrom": {"Al": [[4.739, 11.006, 4.17], [7.459, 5.595, 10.284], [0.247, 4.877, 9.685], [9.951, 6.929, 0.352], [5.023, 6.299, 0.866], [8.744, 3.747, 8.214], [9.034, 7.387, 3.781], [3.226, 1.589, 4.654], [11.256, 7.734, 8.555], [7.115, 3.185, 1.295], [4.396, 3.68, 2.36], [10.498, 9.065, 1.78], [2.702, 4.842, 11.335], [7.007, 9.744, 5.249], [5.922, 0.714, 1.101], [9.126, 0.258, 0.384], [6.997, 4.719, 3.487], [4.758, 0.636, 9.607], [4.118, 7.995, 5.953], [9.068, 10.617, 3.936], [5.979, 9.121, 7.912], [10.21, 1.789, 9.303], [1.79, 3.715, 2.881], [10.927, 4.53, 7.254], [8.559, 8.599, 9.84], [6.696, 10.482, 10.061], [7.338, 2.301, 10.217], [4.445, 4.489, 5.233]], "N": [[10.539, 1.271, 11.052], [4.514, 8.085, 7.755], [3.35, 3.424, 3.936], [1.977, 4.209, 9.866], [9.649, 7.375, 2.075], [7.908, 0.008, 5.253], [10.613, 3.581, 8.854], [8.429, 10.293, 10.644], [5.238, 11.04, 11.164], [8.189, 3.572, 2.71], [5.078, 9.361, 4.966], [8.388, 1.985, 8.753], [8.111, 8.95, 3.987], [7.557, 5.06, 8.571], [0.178, 6.018, 8.114], [9.696, 8.526, 8.44], [7.564, 1.434, 0.52], [3.258, 6.477, 0.256], [5.785, 10.933, 8.45], [4.799, 1.003, 5.349], [9.535, 10.687, 2.014], [5.585, 5.09, 2.203]], "O": [[10.303, 6.938, 4.974], [7.601, 3.954, 11.137], [4.267, 6.323, 5.11], [1.354, 8.546, 8.91], [8.491, 7.001, 10.767], [0.469, 2.624, 2.63], [0.561, 3.907, 6.009], [10.887, 8.443, 0.091], [5.81, 6.042, 10.692], [1.931, 1.205, 5.787], [3.122, 0.153, 3.441], [10.987, 5.553, 11.25], [3.759, 4.311, 6.848], [5.777, 11.154, 2.622], [2.863, 3.698, 1.314], [10.647, 10.942, 4.685], [7.288, 8.939, 6.791], [3.116, 0.882, 9.073], [0.648, 9.066, 2.686], [2.365, 8.17, 5.891], [5.308, 8.003, 1.346], [5.437, 2.387, 1.69], [5.628, 2.239, 9.621], [11.012, 0.677, 8.155], [6.082, 3.976, 4.839], [9.329, 4.182, 6.536], [1.063, 5.271, 3.126], [1.82, 10.956, 0.491], [7.834, 6.104, 4.169], [6.741, 8.7, 9.529]], "Sr": [[8.441, 6.735, 6.833], [1.204, 7.03, 1.584], [3.208, 10.733, 7.047], [10.138, 3.336, 0.969], [0.266, 10.36, 10.123], [10.986, 1.555, 5.87], [0.294, 8.908, 5.09], [6.414, 1.526, 7.056], [2.614, 6.616, 8.354], [1.748, 5.858, 5.289], [5.819, 7.395, 3.606], [5.167, 4.565, 8.788], [8.97, 10.755, 7.574], [0.637, 0.188, 2.631], [10.145, 4.605, 4.147], [2.134, 2.728, 7.695], [6.86, 1.715, 3.939], [4.384, 8.399, 10.315], [1.849, 1.732, 11.1], [3.515, 9.978, 1.645], [7.419, 9.213, 1.502]]}}, "run_times": ["melt and quench on the learned potential PET-MAD-S 1.6 (with VASP's single points, to correct its pressure), 6 runs (97 to 104 atoms): 5,522 to 8,898 s each on 4 vCPUs (AMD EPYC).", "r²SCAN+rVV10 relaxation in VASP, 6 runs (97 to 104 atoms): 301 to 898 s each on 16 vCPUs (AMD EPYC).", "r²SCAN response to a field in VASP, 4 runs (97 to 99 atoms): 796 to 1,578 s each on 16 vCPUs (AMD EPYC, Intel Xeon).", "r²SCAN+rVV10 force constants in VASP, 4 runs (97 to 99 atoms): 308 to 564 s each on 16 vCPUs (AMD EPYC, Intel Xeon).", "r²SCAN+rVV10 elastic constants in VASP, 5 runs (97 to 104 atoms): 423 to 1,099 s each on 16 vCPUs (AMD EPYC, Intel Xeon).", "HSE06 levels in VASP, 4 runs (97 to 99 atoms): 163 to 294 s each on 16 vCPUs (AMD EPYC, Intel Xeon).", "r²SCAN optical spectrum in VASP, 4 runs (97 to 99 atoms): 458 to 916 s each on 16 vCPUs (AMD EPYC, Intel Xeon).", "r²SCAN+rVV10 elastic constants in VASP, with no result: 748 s on 16 vCPUs (AMD EPYC)."]}